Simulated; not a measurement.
{"material": "amorphous Zr₆₇Hf₃₃ oxide", "family": "amorphous high-κ oxides", "design": {"base": "Zr", "second": "Hf", "second_percent": 33, "third": null, "third_percent": 0, "fourth": null, "fourth_percent": 0, "nitrogen": 0}, "nominal_atomic_percent": {"Hf": 11.0, "O": 66.67, "Zr": 22.33}, "method": "The learned potential PET-MAD-S 1.6 cooled 6 melts of about 100 atoms (starting temperature 4200 to 4500 K) at 93 to 99 K/ps, with its pressure corrected to DFT's, to 45% of their starting temperature, and then to 300 K in a few ps. r²SCAN+rVV10 then relaxed each glass's atoms and volume at 0 K. Springs kept the hot anions from pairing. So fast a quench leaves more disorder than a real glass has, and the composition may really crystallise or unmix. VASP then calculated the cells in r²SCAN+rVV10 at one k-point, without spin. A cell counts as relaxed if no force is over 0.15 eV/Å. A learned potential proposes how the ions follow a strain or a field, and directions in which it slides are pinned. That can leave one cell's modulus a fifth too high. The moduli are Voigt's averages, an upper bound. Neighbours are counted within 1.32 times the cation's usual distance to its three nearest anions, and their means are over the cations. The mean bond length averages each kind of bond's median. The formation energy is from the elements' crystals and molecules, whose runs had their own cutoff and k-meshes, with no correction. The electrons' responses are plain r²SCAN's. The spectrum is of independent electrons on a finer mesh, with the empty bands raised by HSE06's shift. Tauc's line is fitted where α is 30,000 to 200,000 per cm, and no gap is given where it ends well below the cells' lowest transitions. The index is at 633 nm, from ε∞ in a finite field, with that spectrum's dispersion.", "check_against_measurements": {"summary": "Against measurements on dense films and bulk glasses of oxides and oxynitrides, this method's mean error, and its root-mean-square error in a change, were: density 1% low and 5% (45 cases); Young's modulus 18% low and 21% (29 cases); index 1% high and 3% (34 cases); dielectric constant κ 3% low and 37% (76 cases); Tauc gap 13% low and 23% (31 cases, and 1 with no value). Over amorphous materials of all sorts, they were 1% high and 2% for 50 bond lengths, and 1% high and 13% for 53 coordination numbers. No formation energy or thermal conductivity was compared.", "properties": {"density": {"bar": "met", "least_change_taken_as_resolved": "12%"}, "Young's modulus": {"bar": "missed, with an error in a change of 21% (23% among films), against a bar of 11% and 64% for predicting no change", "least_change_taken_as_resolved": "26%"}, "refractive index": {"bar": "missed, with an error in a change of 4.1% among films, against a bar of 3.5% and 19% for predicting no change", "least_change_taken_as_resolved": "7%"}, "dielectric constant κ": {"bar": "missed, with an error in a change of 37% (45% among films), against a bar of 15% and 90% for predicting no change", "least_change_taken_as_resolved": "57%"}, "Tauc gap": {"bar": "missed, with an error in a change of 23%, against a bar of 9% and 39% for predicting no change", "least_change_taken_as_resolved": "26%"}, "mean bond length": {"bar": "missed, with an error in a change of 2.7% among films, against a bar of 2% and 22% for predicting no change", "least_change_taken_as_resolved": "4%"}, "mean coordination number": {"bar": "missed, with an error in a change of 13% (15% among films), against a bar of 10% and 69% for predicting no change", "least_change_taken_as_resolved": "17%"}}}, "known_limit": "In the comparison with measurements, five of nine films with much La or Zr had a calculated κ of 1.6 to 1.8 times the measured one, though two of LaLuO₃ had a third too little. So a rise in κ that comes from adding either may not be real.", "density_g_per_cm3": {"mean": 6.859, "standard_error": 0.043, "cells": 6}, "youngs_modulus_gpa": {"mean": 139.741, "standard_error": 4.495, "cells": 6}, "refractive_index": {"mean": 2.173, "standard_error": 0.008, "cells": 4}, "static_dielectric_constant": {"mean": 23.439, "standard_error": 0.627, "cells": 4}, "tauc_gap_ev": {"mean": 5.192, "standard_error": 0.054, "cells": 4}, "mean_coordination": {"mean": 6.525, "standard_error": 0.032, "cells": 6}, "mean_bond_length_angstrom": {"mean": 2.124, "standard_error": 0.002, "cells": 6}, "formation_energy_ev_per_atom": {"mean": -3.682, "standard_error": 0.004, "cells": 6}, "reuss_lower_bound_on_youngs_modulus_gpa": 117.265, "neighbours": {"Hf": {"O": {"number": 6.439, "median_distance_angstrom": 2.106}}, "O": {"Hf": {"number": 1.062, "median_distance_angstrom": 2.106}, "Zr": {"number": 2.2, "median_distance_angstrom": 2.133}}, "Zr": {"O": {"number": 6.567, "median_distance_angstrom": 2.133}}}, "spectrum": {"note": "Near and below the gap it includes the defect states that so fast a quench leaves.", "photon_energy_ev": [4.2, 4.7, 5.2, 5.7, 6.2, 6.7, 7.2, 7.7, 8.2], "epsilon_2": [0.0, 0.0, 0.03, 0.483, 1.732, 3.55, 4.918, 5.738, 5.97]}, "notes_on_the_results": {"remarks": ["HSE06's highest filled and lowest empty levels at Γ, which may be a defect's, lie 4.93, 5.23, 5.30, 5.19 eV apart in the cells. It puts the six levels on each side of the gap 1.13 eV further apart, on average, than r²SCAN does.", "Tauc's line is fitted to the cells' mean r²SCAN spectrum of independent electrons, raised by that much, where α is 30,000 to 200,000 cm⁻¹. α first reaches 10,000 cm⁻¹ at 5.40 eV and 100,000 cm⁻¹ at 5.95 eV.", "The cells' own indices are 2.160, 2.188, 2.159, 2.184, and those cells' mean density is 6.873 g/cm³."]}, "run_times": ["melt and quench on the learned potential PET-MAD-S 1.6 (with VASP's single points, to correct its pressure), 6 runs (99 to 102 atoms): 7,185 to 13,682 s each on 4 vCPUs (AMD EPYC).", "r²SCAN+rVV10 relaxation in VASP, 6 runs (99 to 102 atoms): 264 to 718 s each on 16 vCPUs (AMD EPYC, Intel Xeon).", "r²SCAN response to a field in VASP, 4 runs (99 to 102 atoms): 915 to 2,194 s each on 16 vCPUs (AMD EPYC, Intel Xeon).", "r²SCAN+rVV10 force constants in VASP, 4 runs (99 to 102 atoms): 515 to 767 s each on 16 vCPUs (AMD EPYC, Intel Xeon).", "r²SCAN+rVV10 elastic constants in VASP, 6 runs (99 to 102 atoms): 757 to 1,165 s each on 16 vCPUs (AMD EPYC, Intel Xeon).", "HSE06 levels in VASP, 4 runs (99 to 102 atoms): 232 to 417 s each on 16 vCPUs (AMD EPYC, Intel Xeon).", "r²SCAN optical spectrum in VASP, 4 runs (99 to 102 atoms): 616 to 1,176 s each on 16 vCPUs (AMD EPYC, Intel Xeon)."]}